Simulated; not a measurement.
{"formula": "ScMg2", "space_group": "P6/mmm", "property": "magnetic moments under pressure", "method": {"name": "r²SCAN, from cells of slightly less and more volume with the shape and atoms relaxed, at 0 K", "program": "dft", "known_error": "In our tests of r²SCAN on three strongly magnetic metals, the net moment's fall with pressure was within 12% of the measured one in two of them, but three times too small in YFe₂, and in 29 crystals whose d ln m/d ln V was 1 or more, another meta-GGA found no magnetic order in half, and typically differed by a factor of two in the rest."}, "caution": "The crystal's structure or ground state is in some doubt; see the notes after the results.", "values": {"log_moment_slope_with_log_volume": 0.79, "hydrostatic_bulk_modulus_GPa": 46.6}, "structure": {"cell": {"a": 5.051, "c": 3.177}, "sites": [["Sc", "1a", 0, 0, 0], ["Mg", "2d", "1/3", "2/3", 0.5]], "relaxed_in": "r²SCAN", "starting_structure": "a calculated one from the Alexandria database"}, "ground_state": {"method": "r²SCAN", "program": "dft", "energy_above_hull_meV_per_atom": 26, "magnetic_order": "ferromagnetic", "kind_of_order_is_decided_in_this_method": false}, "notes_on_the_results": {"notes": ["With 2% less and more volume (steps of 0.02 in ln V), and the shape and atoms relaxed, in the same magnetic order, the pressure changes by +0.96 and −0.90 GPa, which is a bulk modulus of 46.6 GPa. Each 1% of volume changes a by 0.30% and c by 0.39%.", "The integral of the spin density's size, which is 0.19 μB per atom, changes by −1.97% when squeezed and by +1.19% when stretched, so d ln m/d ln V is 0.79. The net moment changes by −0.010 and +0.006 μB per formula unit.", "The remaining notes are on the crystal's structure and ground state.", "Another structure of this formula, one built by analogy in space group I4/mmm, lies 19 meV per atom below the crystal.", "The magnetic order is undecided, since the lowest states are too close to rank with confidence. DFT often gives a metal weak moments that the real one lacks, so this one's may not be real."]}, "run_times": {"this_property": ["r²SCAN relaxation in a fixed cell, 5 runs (3 atoms, 3,549 k-points, spin-polarised, 1 step): 5 to 12 s each on 16 vCPUs, summing to 46 s."]}}